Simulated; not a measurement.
{"formula": "CaAl2Si2O8", "space_group": "P-1", "property": "relaxed structure and formation energy", "method": {"name": "r²SCAN", "program": "dft", "known_error": "On oxides and halides in our tests, it missed measured formation enthalpies by 0.07 eV per atom and volumes by 1% on average. Its competing phases and elements may have used any of our builds. Put on one zero, their energies agreed within 0.13 meV per atom in nine of ten, but about one magnetic run in fifty ended in another state."}, "notes": ["A learned potential took the relaxation's first steps, and DFT finished it. No distortion of lower symmetry was looked for, except any that an order of spins or orbitals brings, so the crystal may be unstable against one.", "The hull is built from a list of measured and predicted phases of these elements, in the same method. Most of those were relaxed by a learned potential and then loosely by DFT, which in a few left the potential's cell as it was.", "A label such as Al1 counts that element's sites, in the structure's order.", "A crystal with this formula and space group has been made, but this one began from another, predicted structure, and needn't have the same arrangement of atoms.", "The formation energy is relative to fcc Ca, fcc Al, diamond Si and O₂ molecules.", "The relaxed crystal is itself among the listed phases, one from the Materials Project.", "The gap in r²SCAN is typically 20 to 30% too narrow, by our tests."], "structure": {"cell": {"a": 7.081, "b": 7.599, "c": 7.709, "alpha": 113.82, "beta": 108.28, "gamma": 99.07}, "sites": [["Ca", "2i", 0.1025, 0.253, 0.3264], ["Al", "2i", 0.2104, 0.846, 0.1696], ["Al", "2i", 0.313, 0.581, 0.8048], ["Si", "2i", 0.2346, 0.1789, 0.8017], ["Si", "2i", 0.371, 0.7998, 0.5603], ["O", "2i", 0.0234, 0.1032, 0.8297], ["O", "2i", 0.1594, 0.7087, 0.9085], ["O", "2i", 0.2055, 0.3121, 0.6802], ["O", "2i", 0.2576, 0.9624, 0.6595], ["O", "2i", 0.2759, 0.5975, 0.5733], ["O", "2i", 0.3099, 0.7372, 0.3204], ["O", "2i", 0.3756, 0.1048, 0.3003], ["O", "2i", 0.4274, 0.3123, 0.0242]], "relaxed_in": "r²SCAN", "before_relaxation": {"source": "a calculated one from the Alexandria database", "space_group": "P-1", "cell": {"a": 7.162, "b": 7.659, "c": 7.809, "alpha": 113.71, "beta": 108.6, "gamma": 98.9}, "sites": [["Ca", "2i", 0.1029, 0.2539, 0.3294], ["Al", "2i", 0.2096, 0.8459, 0.1706], ["Al", "2i", 0.3135, 0.5833, 0.8072], ["Si", "2i", 0.2346, 0.1796, 0.8023], ["Si", "2i", 0.3705, 0.8007, 0.5613], ["O", "2i", 0.0227, 0.1016, 0.8273], ["O", "2i", 0.1593, 0.7101, 0.9103], ["O", "2i", 0.2061, 0.3143, 0.6822], ["O", "2i", 0.2579, 0.9635, 0.6602], ["O", "2i", 0.276, 0.5989, 0.5756], ["O", "2i", 0.3069, 0.7361, 0.3213], ["O", "2i", 0.3755, 0.1047, 0.3015], ["O", "2i", 0.4266, 0.3114, 0.0246]]}}, "values": {"formation_energy_eV_per_atom": -3.228, "energy_above_hull_meV_per_atom": 19, "cohesive_energy_eV_per_atom": 6.41, "band_gap_eV": 5.52, "gap_is_direct": false, "least_direct_gap_eV": 5.62, "density_g_per_cm3": 2.71, "volume_Å3_per_atom": 13.09, "magnetic_order": "none", "dimensions_of_bonding": 3, "is_polar": false, "nearest_neighbours_Å": {"Si–O": 1.59, "Al–O": 1.71, "Ca–O": 2.3}, "neighbours": {"Ca": "6 O (5 at 2.30 to 2.41 and 1 at 2.86 Å) [2 more O at 3.26 to 3.35 Å]", "Al1 and Al2": "4 O at 1.71 to 1.79 Å [AlO₄ tetrahedron, angles 96 to 117°]", "Si1 and Si2": "4 O at 1.59 to 1.64 Å [SiO₄ tetrahedron, angles 102 to 113°]", "O1, O3, O5 and O7": "1 Si at 1.63 Å, 1 Al at 1.76 to 1.79 Å (Si–O–Al 124 to 143°) and 1 Ca at 2.34 to 2.41 Å", "O2": "2 Al at 1.73 and 1.74 Å (127° apart) and 1 Ca at 2.30 Å", "O4": "2 Si at 1.64 Å (159° apart) and 1 Ca at 2.86 Å", "O6 and O8": "1 Si at 1.59 to 1.60 Å and 1 Al at 1.71 to 1.73 Å (Si–O–Al 133 to 155°)"}, "shortest_distances_of_other_pairs_Å": {"Al–Si": 3.01, "Al–Al": 3.11, "Ca–Al": 3.15, "Si–Si": 3.22, "Ca–Si": 3.3}, "lowest_mixture_of_other_formulas": [{"formula": "Ca3Al2Si3O12", "space_group": "Ia-3d", "share_of_atoms": 0.513, "formation_energy_eV_per_atom": -3.313, "structure_is_from": "the Materials Project"}, {"formula": "Al2SiO5", "space_group": "P-1", "share_of_atoms": 0.41, "formation_energy_eV_per_atom": -3.207, "structure_is_from": "the Materials Project"}, {"formula": "SiO2", "space_group": "P3_221", "share_of_atoms": 0.077, "formation_energy_eV_per_atom": -3.021, "structure_is_from": "the Materials Project"}], "energy_above_that_mixture_meV_per_atom": 19}, "measured": ["Measured on CaAl2Si2O8 (anorthite, P-1): density 2.77 g/cm³ (298 K, approximate).", "Measured on CaAl2Si2O8 (anorthite, P-1): density 2.76 g/cm³ (298 K, X-ray).", "Measured on CaAl2Si2O8 (anorthite, P-1): formation enthalpy -4234 kJ/mol (298.15 K).", "Measured on CaAl2Si2O8 (anorthite, P-1): formation enthalpy -983.6 kcal/mol (single crystal, 298 K)."], "notes_on_the_results": {"notes": ["Through its 6 O, Ca shares edges with 2 Al and 1 Si, and corners with 2 Al and 4 Si. Through its 4 O, each Al shares an edge with 1 Ca, and corners with 1 Ca, 1 Al (Al–O–Al 127°) and 3 Si. Through its 4 O, Si1 shares an edge with 1 Ca, and corners with 1 Ca, 3 Al and 1 Si (Si–O–Si 159°). Through its 4 O, Si2 shares corners with 3 Ca, 3 Al and 1 Si (Si–O–Si 159°).", "Another structure of this formula, one from the Materials Project in space group P-3c1, lies 19 meV per atom below the crystal. That structure has a formation energy of −3.246 eV per atom and 12.8 Å³ per atom, and is listed with 26 atoms in its primitive cell. On its own mesh of k-points, that structure's gap is 5.5 eV in r²SCAN.", "No moments survive from a start with parallel spins.", "The band gap is indirect, from the zone-boundary point k = (0.5, 0, −0.5) to Γ. The least direct gap lies at Γ. Here k is in the reciprocal axes of the conventional cell."]}, "run_times": {"relaxation_and_ground_state": ["The learned potential PET-MAD, first guess at the structure, which DFT may not use (26 atoms): 20 s on 4 vCPUs (AMD EPYC).", "r²SCAN single point, 2 runs (26 atoms): 11 s (150 k-points) and 14 s (36 k-points, spin-polarised) on 16 vCPUs (AMD EPYC).", "r²SCAN relaxation (26 atoms, 36 k-points, 4 steps): 12 s on 16 vCPUs (AMD EPYC).", "r²SCAN single point with band energies, 3 runs (26 atoms, 36 k-points): from 9 s (bands at 15 k-points) to 14 s (bands at 124 k-points) on 16 vCPUs (AMD EPYC), summing to 34 s.", "Together these used 20 vCPU-minutes."]}}